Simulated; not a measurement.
{"formula": "Ni5Pd", "space_group": "Cmmm", "property": "orbital make-up of the electronic states", "method": {"name": "r²SCAN, with Löwdin's projections of the states", "program": "our DFT code", "known_error": "In our tests on 61 crystals, our DFT code and VASP agreed within 0.05 eV on a centre and 1 point on a share nine times in ten, but another choice of orbitals often changes a share by 10 to 60% of itself, and typically moves a centre by 0.1 eV, or by 0.3 for an early metal's d and 0.7 for a metal's p."}, "notes": ["Our DFT code projects the states on free atoms' orbitals, made orthogonal by Löwdin's method, and our own script averages over energy, so counts and shares are approximate.", "A shell's centre is the mean energy of the middle 80% of its filled states, over all its element's atoms, and its marks are the means around their 10% and 90% points. Its count includes its share of the bonds, so a formally empty shell has one too.", "Energies are from the Fermi level, and states are counted down to −12 eV. A shell may have gaps between its marks, so its centre is a mean and needn't be a level. Weight in a distant band can pull a mark far out, and the centre too.", "Densities of states are of both spins, and are converged to about 5%, except beside narrow peaks and in dips. Those at the Fermi level are averaged over about 0.1 eV, so beside a steep edge they take in its tail.", "The rest of the states lies in shells that aren't named, such as most elements' outer s, or in no orbital, as between the atoms. Most metals' empty p shells aren't projected on, so their neighbours' counts and shares take in part of that weight.", "The remaining notes are on the crystal's structure and ground state.", "r²SCAN can give a metal moments that are too large, or that the real one lacks, and can choose the wrong order."], "values": {"filled_shells": {"Ni 3d": {"electrons_per_atom": 8.8, "centre_eV": -2.27, "lower_mark_eV": -4.3, "upper_mark_eV": -0.8}, "Pd 4d": {"electrons_per_atom": 9.3, "centre_eV": -3.77, "lower_mark_eV": -5.5, "upper_mark_eV": -1.2}}, "states_at_the_fermi_level_per_eV_per_atom": 1.23, "mean_states_per_eV_per_atom_in_ranges_from_the_fermi_level": {"−1.5 to 0 eV": 1.73, "−0.3 to 0 eV": 1.01, "0 to 0.3 eV": 1.49, "0 to 1.5 eV": 0.67}, "shares_at_the_fermi_level_percent": {"Ni 3d": 86, "Pd 4d": 7, "the rest": 7}, "states_at_the_fermi_level_per_eV_per_atom_of_its_element": {"Ni 3d": 1.28, "Pd 4d": 0.48}}, "structure": {"cell": {"a": 3.57, "b": 10.667, "c": 3.571}, "sites": [["Ni", "2a", 0, 0, 0], ["Ni", "4i", 0, 0.3283, 0], ["Ni", "4j", 0, 0.172, 0.5], ["Pd", "2c", 0.5, 0, 0.5]], "relaxed_in": "r²SCAN", "starting_structure": "a calculated one from the Alexandria database"}, "ground_state": {"method": "r²SCAN", "program": "our DFT code", "energy_above_hull_meV_per_atom": 33, "magnetic_order": "ferromagnetic"}, "notes_on_the_results": {"notes": ["Within 1.5 eV of the Fermi level the density of states, per eV and atom and averaged over about 0.1 eV, is highest (3.15) at −1.20 eV. It stays above half of that from −2.38 to −0.88 eV. Within 1.5 eV of the Fermi level it is lowest (0.27) at the upper end of that range."]}, "run_times": {"this_property": ["Our DFT code, r²SCAN single point with density of states (6 atoms, 1,210 k-points, 6,498-point k-mesh for the density of states, spin-polarised): 49 s on 16 vCPUs (AMD EPYC)."]}}